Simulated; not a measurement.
{"formula": "Y2Ni2Pt", "space_group": "Immm", "property": "orbital make-up of the electronic states", "method": {"name": "r²SCAN, with Löwdin's projections of the states", "program": "our DFT code", "known_error": "In our tests on 61 crystals, our DFT code and VASP agreed within 0.05 eV on a centre and 1 point on a share nine times in ten, but another choice of orbitals often changes a share by 10 to 60% of itself, and typically moves a centre by 0.1 eV, or by 0.3 for an early metal's d and 0.7 for a metal's p."}, "notes": ["Our DFT code projects the states on free atoms' orbitals, made orthogonal by Löwdin's method, and our own script averages over energy, so counts and shares are approximate.", "A shell's centre is the mean energy of the middle 80% of its filled states, over all its element's atoms, and its marks are the means around their 10% and 90% points. Its count includes its share of the bonds, so a formally empty shell has one too.", "Energies are from the Fermi level, and states are counted down to −12 eV, or −17 for Y 4d. A shell may have gaps between its marks, so its centre is a mean and needn't be a level. Weight in a distant band can pull a mark far out, and the centre too.", "Densities of states are of both spins, and are converged to about 5%, except beside narrow peaks and in dips. Those at the Fermi level are averaged over about 0.1 eV, so beside a steep edge they take in its tail.", "The rest of the states lies in shells that aren't named, such as most elements' outer s, or in no orbital, as between the atoms. Most metals' empty p shells aren't projected on, so their neighbours' counts and shares take in part of that weight.", "The d shell of Y is wide enough to take in part of the neighbours' states, so its weight in the filled states and at the Fermi level can be too high.", "These states are calculated without spin–orbit coupling, which would split Pt 5d."], "values": {"filled_shells": {"Y 4d": {"electrons_per_atom": 2.1, "centre_eV": -2.59, "lower_mark_eV": -4.8, "upper_mark_eV": -0.4}, "Ni 3d": {"electrons_per_atom": 8.9, "centre_eV": -1.88, "lower_mark_eV": -3.2, "upper_mark_eV": -0.9}, "Pt 5d": {"electrons_per_atom": 9.0, "centre_eV": -3.65, "lower_mark_eV": -4.6, "upper_mark_eV": -1.5}}, "states_at_the_fermi_level_per_eV_per_atom": 0.93, "mean_states_per_eV_per_atom_in_ranges_from_the_fermi_level": {"−1.5 to 0 eV": 1.09, "−0.3 to 0 eV": 0.86, "0 to 0.3 eV": 0.87, "0 to 1.5 eV": 0.75}, "shares_at_the_fermi_level_percent": {"Y 4d": 35, "Ni 3d": 35, "Pt 5d": 12, "the rest": 18}, "states_at_the_fermi_level_per_eV_per_atom_of_its_element": {"Y 4d": 0.82, "Ni 3d": 0.82, "Pt 5d": 0.55}}, "structure": {"cell": {"a": 4.354, "b": 5.147, "c": 8.09}, "sites": [["Y", "4i", 0, 0, 0.2964], ["Ni", "4g", 0, 0.2699, 0], ["Pt", "2b", 0, 0.5, 0.5]], "relaxed_in": "r²SCAN", "starting_structure": "a calculated one from the Alexandria database"}, "ground_state": {"method": "r²SCAN", "program": "our DFT code", "energy_above_hull_meV_per_atom": 83, "magnetic_order": "none"}, "notes_on_the_results": {"notes": ["Within 1.5 eV of the Fermi level the density of states, per eV and atom and averaged over about 0.1 eV, is highest (2.52) at −1.15 eV. It stays above half of that from −2.68 to −1.02 eV, which reaches beyond those 1.5 eV. Within 1.5 eV of the Fermi level it is lowest (0.50) at −0.50 eV."]}, "run_times": {"this_property": ["Our DFT code, r²SCAN single point with density of states (5 atoms, 9×9×9 k-mesh, 17×17×17 k-mesh for the density of states): 18 s on 16 vCPUs (AMD EPYC)."]}}